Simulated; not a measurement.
{"formula": "Ba2SnIr3O12", "space_group": "C2", "property": "Mössbauer parameters", "of": {"nucleus": "119Sn"}, "method": {"name": "r²SCAN", "program": "dft", "known_error": "In our tests its isomer shifts missed 27 measured ones by 0.12 mm/s on average, and its splittings were typically a quarter off, and too large for tin(II)."}, "notes": ["The parameters are for atoms at rest. Velocities are for the γ ray of 23.87 keV. The splitting has the sign of eQVzz, for the excited level's tabulated quadrupole moment Q of −132 mb (Stone, IAEA, INDC(NDS)-0833, 2021).", "The hyperfine field rests on the calculated magnetic order, leaves out its orbital and dipolar parts, and isn't given as a value. At Sb in Pd₂MnSb it was 15% too large (Phys. Rev. C 13, OSTI 7362589).", "The isomer shift is against CaSnO₃ or SnO₂, from the density at the nucleus by a straight line that is fitted to the measured shifts of 27 sites. How well it ranks similar crystals hasn't been tested.", "Spin–orbit coupling is left out, which can move the gradients at and beside Sn and Ir. In our tests it moved some heavy elements' by next to nothing, and Bi's in Bi₂Se₃ by over half.", "The gradients are those of the magnetic state, whose order, uneven filling of the orbitals or slight distortion can give a site a gradient or an asymmetry that the structure's symmetry forbids.", "The remaining notes are on the crystal's structure and ground state.", "The ground state's band edges weren't searched for again with spin–orbit coupling, so its gap with that may be too wide. The ground state's two gaps alone don't show whether spin–orbit coupling has inverted the bands.", "With spin–orbit coupling a gap in r²SCAN is usually too narrow, unless the bands are inverted, so it needn't be nearer the real one than the gap without.", "The magnetic orders were compared without spin–orbit coupling, which is strong on Ir, and can change which is lowest.", "r²SCAN can choose the wrong magnetic order, or give one to a crystal that really has none."], "caution": "The crystal's structure or ground state is in some doubt; see the notes after the results.", "structure": {"cell": {"a": 12.383, "b": 7.115, "c": 7.253, "beta": 125.75}, "sites": [["Ba", "4c", 0.1083, 0, 0.3567], ["Sn", "2a", 0, 0.5673, 0], ["Ir", "2b", 0, 0.5768, 0.5], ["Ir", "4c", 0.2478, 0.3282, 0.0053], ["O", "4c", 0.0874, 0.5951, 0.3462], ["O", "4c", 0.1143, 0.7838, 0.6752], ["O", "4c", 0.1149, 0.386, 0.6949], ["O", "4c", 0.1213, 0.7944, 0.0588], ["O", "4c", 0.1333, 0.3527, 0.102], ["O", "4c", 0.177, 0.0776, 0.8972]], "relaxed_in": "r²SCAN", "starting_structure": "a calculated one from the Alexandria database"}, "values": {"sites": {"Sn": {"isomer_shift_mm_per_s": 0.22, "quadrupole_splitting_mm_per_s": -0.55, "Vzz_1e21_V_per_m2": 6.36, "asymmetry": 0.53, "Vzz_axis": "at 65° to its shortest bond (to O)", "contact_hyperfine_field_T": null}}}, "ground_state": {"method": "r²SCAN", "program": "dft", "energy_above_hull_meV_per_atom": 86, "magnetic_order": "antiferromagnetic"}, "notes_on_the_results": {"notes": ["At Sn the calculation gives a contact hyperfine field of zero.", "By Löwdin's projections, Sn's valence shell holds 0.83 s and 1.47 p electrons, of which the p orbital along the axis of Vzz holds 0.49 electrons, and the two across it 0.49 each on average. These counts move charge from anions to cations, so they compare only between sites with like neighbours, and to about 0.03 electron. In our tests an imbalance of under 0.2 electron followed the gradient poorly. In a few test crystals an s electron was worth about +3.6 mm/s of shift, and a p electron −0.4.", "The remaining notes are on the crystal's structure and ground state.", "The crystal's relaxation began in space group R-3m with 18 atoms in the primitive cell, and didn't keep that symmetry.", "Without a U, the gap in r²SCAN of a compound with moments on an open d shell can be several times too narrow."]}, "run_times": {"this_property": ["r²SCAN single point with electric field gradients (36 atoms, 72 k-points, spin-polarised): 66 s on 16 vCPUs (AMD EPYC).", "r²SCAN single point (36 atoms, 72 k-points, spin-polarised): 89 s on 16 vCPUs (AMD EPYC).", "Together these used 41 vCPU-minutes."]}}